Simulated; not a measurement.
{"formula": "CsZnRhF6", "space_group": "Imma", "property": "band gap", "method": {"name": "HSE06, without phonons or spin–orbit coupling, but for the values that name the coupling", "program": "dft", "known_error": "In our tests on 13 compounds of Ru, Rh or Os without moments, to which it gave under 2.3 eV, HSE06's gap was always wider than the measured one, by 0.35 eV on average."}, "notes": ["If this gap lies between the filled and the empty d levels of Rh, excitations within that shell can absorb light far below it."], "values": {"band_gap_eV": 3.57, "gap_type": "direct", "valence_top_at": "Γ", "conduction_bottom_at": "Γ", "least_direct_gap_eV": 3.57, "band_gap_with_spin_orbit_eV": 3.5}, "structure": {"cell": {"a": 7.321, "b": 7.357, "c": 10.574}, "sites": [["Cs", "4e", 0, 0.25, 0.6383], ["Zn", "4a", 0, 0, 0], ["Rh", "4c", 0.25, 0.25, 0.25], ["F", "4e", 0, 0.25, 0.3244], ["F", "4e", 0, 0.25, 0.9349], ["F", "16j", 0.2013, 0.0526, 0.128]], "relaxed_in": "r²SCAN", "starting_structure": "a calculated one from the Alexandria database"}, "ground_state": {"method": "r²SCAN", "program": "dft", "energy_above_hull_meV_per_atom": 0, "band_gap_eV": 1.72, "magnetic_order": "none"}, "notes_on_the_results": {"notes": ["The gap with spin–orbit coupling is HSE06's, less the 0.07 eV that the coupling takes from the gap in r²SCAN on this structure."]}, "run_times": {"this_property": ["HSE06 single point with band energies (18 atoms, 45 k-points, bands at 6 k-points): 14 s on 16 vCPUs (AMD EPYC).", "r²SCAN+SOC single point with band energies (18 atoms, 45 k-points, with a search for the band edges over many further k-points): 13 s on 16 vCPUs (Intel Xeon).", "Together these used 7.2 vCPU-minutes.", "Of these, the runs added for a study of the band edges with spin–orbit coupling (methods run: r²SCAN+SOC) used 3.5 vCPU-minutes.", "A calculation may also rest on runs that weren't added for it."]}}